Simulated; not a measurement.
{"formula": "ErCrO4", "space_group": "I4_1/a", "property": "relaxed structure and formation energy", "method": {"name": "r²SCAN+U (U = 1 eV on Cr)", "program": "our DFT code", "known_error": "On oxides and halides with a U in our tests, it missed measured formation enthalpies by 0.03 eV per atom and volumes by 1% on average. Its competing phases and elements may have used one too. Put on one zero, their energies agreed within 0.13 meV per atom in nine of ten, but about one magnetic run in fifty ended in another state."}, "notes": ["A learned potential took the relaxation's first steps, and DFT finished it. No distortion of lower symmetry was looked for, except any that an order of spins or orbitals brings, so the crystal may be unstable against one.", "The hull is built from a list of measured and predicted phases of these elements, in the same method. Most of those were relaxed by a learned potential and then loosely by DFT, which in a few left the potential's cell as it was.", "The energies of the metals with a U, and of O₂, F₂ and Cl₂, each have a shift that is fitted to measured formation enthalpies.", "The formation energy is relative to hcp Er (taken without spin, though weak 5d moments would lower that metal by about 20 meV per atom in r²SCAN with 4f frozen), Cr's fitted energy and O₂'s fitted energy.", "A real form can lie above another if it is made at high pressure or temperature. DFT can also misrank two forms, as r²SCAN puts rutile above anatase, and hcp Co above bcc.", "Er is calculated as trivalent, with its 4f electrons held in the core, so their moment and levels are left out. Its PAW file is pslibrary's, regenerated with an added f projector that was set by agreement with VASP.", "Holding 4f in the core leaves false steps in formation energy from one lanthanide to the next. In our tests against measurement, and relative to La₂O₃, the sesquioxides in plain r²SCAN are bound too weakly by 0.4 eV for each Pr, 0.25 for Nd and 0.1 for Sm, and too strongly by up to 0.1 for Tb to Er and 0.2 for Tm. Gd's and Lu's, with 4f in the valence, are 0.15 and 0.2 too weak on that scale. The steps are smaller in alloys. The energy above the hull mostly cancels these steps. A frozen 4f shell overstates the lanthanides' contraction. In our r²SCAN tests against measured cells, insulators' volumes were typically 2% too large with Pr or Nd and 1 to 2% too small with Dy to Tm, against 0.5% too large with Y, La or Lu.", "r²SCAN+U can choose the wrong magnetic order, or give one to a crystal that really has none."], "caution": "Some of these results are doubtful; see the notes after them.", "values": {"formation_energy_eV_per_atom": -2.813, "energy_above_hull_meV_per_atom": 10, "band_gap_eV": 0.51, "gap_is_direct": false, "least_direct_gap_eV": 0.89, "density_g_per_cm3": 6.87, "volume_Å3_per_atom": 11.4, "magnetic_order_without_4f_moments": "antiferromagnetic", "kind_of_order_is_decided_in_this_method": false, "net_moment_without_4f_moments_μB_per_formula_unit": 0.0, "dimensions_of_bonding": 3, "is_polar": false, "nearest_neighbours_Å": {"Cr–O": 1.71, "Er–O": 2.3}, "neighbours": {"Er": "8 O (4 at 2.30 and 4 at 2.37 Å) [ErO₈ triangular dodecahedron]", "Cr": "4 O at 1.71 Å [CrO₄ tetrahedron, angles 105 to 119°]", "O": "1 Cr at 1.71 Å and 2 Er at 2.30 and 2.37 Å"}, "shortest_distances_of_other_pairs_Å": {"Er–Cr": 3.51, "Er–Er": 3.72, "Cr–Cr": 3.72}, "lowest_mixture_of_other_formulas": [{"formula": "Er2Cr3O12", "space_group": "Fddd", "share_of_atoms": 0.567, "formation_energy_eV_per_atom": -2.417, "structure_is_by_analogy": true}, {"formula": "ErCrO3", "space_group": "Pnma", "share_of_atoms": 0.222, "formation_energy_eV_per_atom": -3.276, "structure_is_from": "the Materials Project"}, {"formula": "Er5Cr2O12", "space_group": "C2", "share_of_atoms": 0.211, "formation_energy_eV_per_atom": -3.38, "structure_is_by_analogy": true}], "energy_above_that_mixture_meV_per_atom": -2}, "measured": ["The measured magnetic order is antiferromagnetic, from the heat capacity, on a powder, at low temperature (Palacios et al., Journal of Solid State Chemistry, 2022). The calculation holds the 4f electrons of Er in the core, and so leaves out their moments. Where those moments order, they can change the other spins' order too, so the calculated order may be one that the real crystal has only when it is warmer.", "The measured Néel temperature of its Cr atoms is 24.2 K, from the heat capacity, on a powder (Palacios et al., Journal of Solid State Chemistry, 2022).", "A real order can be non-collinear, or repeat over a longer distance than any of the few arrangements that are calculated.", "Measured on ErCrO4 (I41/amd): volume 12.84 Å³/atom (diffraction).", "Measured on ErCrO4 (I41/amd): volume 12.89 Å³/atom (diffraction)."], "structure": {"origin_choice": 2, "cell": {"a": 4.963, "c": 11.11}, "sites": [["Er", "4a", 0, 0.25, 0.125], ["Cr", "4b", 0, 0.25, 0.625], ["O", "16f", 0.1458, 0.0085, 0.297]], "relaxed_in": "r²SCAN+U (U = 1 eV on Cr)", "before_relaxation": {"source": "a calculated one from the Materials Project", "space_group": "I4_1/a", "origin_choice": 2, "cell": {"a": 5.026, "c": 11.244}, "sites": [["Er", "4a", 0, 0.25, 0.125], ["Cr", "4b", 0, 0.25, 0.625], ["O", "16f", 0.1461, 0.0092, 0.2969]]}}, "notes_on_the_results": {"notes": ["Through its 8 O, Er shares edges with 4 Er, and corners with 8 Cr. Through its 4 O, Cr shares corners with 8 Er.", "The crystal lies 10 meV per atom above another structure of this formula, one from the Materials Project in space group I4_1/amd. That structure has a formation energy of −2.823 eV per atom and 12.8 Å³ per atom, and is listed with 12 atoms in its primitive cell. On its own mesh of k-points, that structure's gap is 0.4 eV in r²SCAN+U (a full calculation may find another magnetic order, and a gap that differs by about 1 eV). The Materials Project or the COD lists a sample in that space group.", "The relaxed crystal is itself among the listed phases, one from the Materials Project, and the Materials Project or the COD lists a sample in its space group.", "The magnetic order is undecided, since the lowest states are too close to rank with confidence.", "The gap depends on the order: in r²SCAN+U and on the same k-points, another state, with a net moment of 1.0 μB per formula unit, has a gap that is 0.31 eV narrower.", "Occupations of the d shells' natural orbitals, out of 1 for each spin, with U = 1 eV on Cr: Cr, majority 0.97, 0.45, 0.42, 0.38 × 2 and minority 0.39, 0.35 × 2, 0.33, 0.23.", "The electrons with a U may settle in several states, and this is the lowest that a search found in this cell.", "The band gap is indirect, from a point near k = (0.08, 0.47, 0.04) to the zone-boundary point k = (0, 0, 1). The least direct gap lies at Γ. Here k is in the reciprocal axes of the conventional cell.", "In our tests on oxides of tetravalent or pentavalent Cr, so narrow a gap in r²SCAN with a U was typically a quarter of HSE06's. So it may be several times too narrow, though the only one that we could set against measurement was too wide."]}, "run_times": {"relaxation_and_ground_state": ["The learned potential PET-OMat, first guess at the structure, which DFT may not use (12 atoms): 9 s on 4 vCPUs (Intel Xeon).", "Our DFT code, r²SCAN+U single point, 12 runs (12 atoms): from 8 s (128 k-points, light settings) to 33 s (288 k-points, spin-polarised) on 4 vCPUs (AMD EPYC), summing to 3.0 min.", "Our DFT code, r²SCAN+U single point, 7 runs (24 atoms, spin-polarised, light settings): from 8 s (64 k-points) to 31 s (128 k-points) on 16 vCPUs (AMD EPYC), summing to 2.1 min.", "Our DFT code, r²SCAN+U search for the lowest filling of the orbitals, 2 runs (12 atoms, 16 k-points, spin-polarised, light settings): 8 to 39 s each on 4 vCPUs (AMD EPYC).", "Our DFT code, r²SCAN+U relaxation (12 atoms, 128 k-points, spin-polarised, 6 steps): 12 s on 16 vCPUs (AMD EPYC).", "Our DFT code, r²SCAN+U single point with band energies, 2 runs (12 atoms, 288 k-points, spin-polarised): 13 s (bands at 21 k-points) and 22 s (bands at 143 k-points) on 16 vCPUs (AMD EPYC).", "Together these used 61 vCPU-minutes."]}}